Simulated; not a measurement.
{"formula": "Tl2CeBiSe4", "space_group": "P2/m", "property": "electric field gradients and quadrupole couplings", "method": {"name": "r²SCAN+rVV10", "program": "dft", "known_error": "In our tests on 74 crystals, none a known magnet or with a U, 83 quadrupole couplings lay typically 10% from the measured ones, but small ones can be far off, and in four salts with nearly degenerate d orbitals Fe's Mössbauer splittings were mostly 1.6 to 3 times too large."}, "notes": ["The gradients are for atoms at rest. Vzz is the tensor's principal value of largest size. A coupling is the size of eQVzz/h, for the isotope's tabulated quadrupole moment Q (Stone, IAEA, INDC(NDS)-0833, 2021, and for Bi arXiv:2503.19488). A site's number counts its element's sites in the structure's order. The gradients are calculated with harder PAW data than usual, which can change the gradients at elements other than Bi by about a tenth.", "Spin–orbit coupling is left out, which can move the gradients at and beside Tl, Ce and Bi. In our tests it moved some heavy elements' by next to nothing, and Bi's in Bi₂Se₃ by over half.", "The gradients are those of the magnetic state, whose order, uneven filling of the orbitals or slight distortion can give a site a gradient or an asymmetry that the structure's symmetry forbids. Where it makes a site's atoms differ, the largest is given. An NQR line leaves out the hyperfine field of that order, which would split it.", "The remaining notes are on the crystal's structure and ground state.", "r²SCAN leaves the 4f electron of trivalent Ce at the Fermi level, which can make an insulator a metal. A partly filled 4f shell has several states in r²SCAN, and a calculation can end in one that is up to 0.1 eV per atom above the lowest.", "The ground state leaves out spin–orbit coupling, which may narrow or close its gap.", "Beside the open 4f shell of trivalent Ce, Eu or Yb, the gap in r²SCAN+rVV10 usually opens at the 4f levels, and was 4 to 8 times too narrow in our tests on five oxides.", "r²SCAN+rVV10 can choose the wrong magnetic order, or give one to a crystal that really has none."], "caution": "Some of these results are doubtful; see the notes after them.", "structure": {"cell": {"a": 7.432, "b": 4.292, "c": 7.986, "beta": 108.1}, "sites": [["Tl", "1a", 0, 0, 0], ["Tl", "1e", 0.5, 0.5, 0], ["Ce", "1f", 0, 0.5, 0.5], ["Bi", "1g", 0.5, 0, 0.5], ["Se", "2m", 0.2395, 0, 0.715], ["Se", "2n", 0.2626, 0.5, 0.2841]], "relaxed_in": "r²SCAN+rVV10", "starting_structure": "a calculated one from the Alexandria database"}, "values": {"sites": {"Tl1": {"Vzz_1e21_V_per_m2": -4.52, "asymmetry": 0.28}, "Tl2": {"Vzz_1e21_V_per_m2": -4.59, "asymmetry": 0.32}, "Ce": {"Vzz_1e21_V_per_m2": null}, "Bi": {"Vzz_1e21_V_per_m2": 6.92, "asymmetry": 0.62, "Vzz_axis": "along a", "isotope": "209Bi", "quadrupole_coupling_size_MHz": 70.6, "highest_NQR_line_MHz": 11.4}, "Se1": {"Vzz_1e21_V_per_m2": 15.7, "asymmetry": 0.1}, "Se2": {"Vzz_1e21_V_per_m2": -15.8, "asymmetry": 0.09}}}, "ground_state": {"method": "r²SCAN+rVV10", "program": "dft", "energy_above_hull_meV_per_atom": 4, "magnetic_order": "ferromagnetic", "kind_of_order_is_decided_in_this_method": false}, "notes_on_the_results": {"notes": ["In 10²¹ V/m², Vzz comes out as −15.4 (asymmetry 0.90) at Ce. That isn't given as a value, since the f shell may be partly filled, and this calculation can't be relied on for which of its orbitals are filled.", "By Löwdin's projections, Bi's p orbital along the axis of Vzz holds 0.74 electrons, and the two across it 0.76 each on average. These counts move charge from anions to cations, so they compare only between sites with like neighbours, and to about 0.03 electron. In our tests an imbalance of under 0.2 electron followed the gradient poorly.", "Where the asymmetry is near 1, Vzz's sign and axis say little.", "The remaining notes are on the crystal's structure and ground state.", "The magnetic order is undecided, since the lowest states are too close to rank with confidence."]}, "run_times": {"this_property": ["r²SCAN+rVV10 single point with electric field gradients (8 atoms, 432 k-points, spin-polarised, 800 eV cutoff): 5.5 min on 16 vCPUs (Intel Xeon).", "r²SCAN+rVV10 single point (8 atoms, 432 k-points, spin-polarised): 2.7 min on 16 vCPUs (Intel Xeon).", "Together these used 2.2 vCPU-hours."]}}